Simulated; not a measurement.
{"formula": "ZrO2", "space_group": "Pbca", "property": "effective masses", "method": {"name": "r²SCAN without spin–orbit coupling or phonons, as the bare bands' conductivity masses, averaged over each edge's carriers at 300 K", "program": "The DFT code and BoltzTraP2 26.3.1", "known_error": "In our tests against HSE06 with spin–orbit coupling, r²SCAN's mean masses were 8% off for the electrons of 12 semiconductors and 13% off for the holes of nine, which were mostly too light."}, "notes": ["A carrier's mass is the harmonic mean over directions.", "The distance to the next band is the least at one k-point, among the states within 0.1 eV of the edge.", "Coordinates of k are in the reciprocal axes of the conventional cell.", "The remaining notes are on the crystal's structure and ground state.", "The gap in r²SCAN is typically 20 to 30% too narrow, by our tests."], "structure": {"cell": {"a": 5.099, "b": 10.092, "c": 5.27}, "sites": [["Zr", "8c", 0.247, 0.1155, 0.0342], ["O", "8c", 0.0022, 0.0222, 0.7388], ["O", "8c", 0.1277, 0.7104, 0.3742]], "relaxed_in": "r²SCAN", "starting_structure": "a calculated one from the Materials Project"}, "values": {"electron_mass_mₑ": 1.5, "electron_masses_by_direction_mₑ": {"along a": 1.0, "along b": 1.2, "along c": 4.9}, "electron_density_of_states_mass_mₑ": 4.3, "effective_density_of_conduction_states_at_300_K_per_cm3": 2.2e+20, "conduction_bottom_at": "near k = (0.38, 0, 0.13)", "distance_to_the_next_conduction_band_eV": 0.0, "hole_mass_mₑ": 2.9, "hole_masses_by_direction_mₑ": {"along c": 1.8, "along a": 2.8, "along b": 9.7}, "hole_density_of_states_mass_mₑ": 5.3, "effective_density_of_valence_states_at_300_K_per_cm3": 3.1e+20, "valence_top_at": "near k = (0, 0, 0.07)", "distance_to_the_next_valence_band_eV": 0.0}, "ground_state": {"method": "r²SCAN", "program": "dft", "energy_above_hull_meV_per_atom": 13, "magnetic_order": "none"}, "notes_on_the_results": {"notes": ["The remaining notes are on the crystal's structure and ground state.", "The crystal lies 13 meV per atom above another structure of this formula, a measured one (COD 2300296) in space group P2_1/c."]}, "run_times": {"this_property": ["r²SCAN single point with band energies, 6 runs (24 atoms, 48 k-points): from 9 s (bands at 42 k-points) to 40 s (bands at 320 k-points) on 16 vCPUs, summing to 2.5 min.", "r²SCAN single point with band energies (24 atoms, 48 k-points, bands at 2 k-points): 13 s on 4 vCPUs (Intel Xeon).", "BoltzTraP2, band interpolation and Boltzmann transport (24 atoms, 11 bands, 763 irreducible k-points): 23 s on 4 vCPUs (Intel Xeon).", "Together these used 42 vCPU-minutes."]}}